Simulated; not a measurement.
{"formula": "Sr2CaO3", "space_group": "P-3m1", "property": "point defect", "of": {"defect": "La on Sr's site"}, "method": {"name": "DD-RSH-CAM supercell at one k-point, with the atoms held where r²SCAN left them after a search in PBEsol, and corrected for its size", "program": "VASP 6.6.1, with our DFT code for the band gap and the permittivities, and pydefect 0.10.1 for the correction", "known_error": "Seventeen donors' levels were 0.19 eV from measured ones on average, but the six deeper than 0.1 eV were 0.4 off and the worst 1.7."}, "notes": ["Charges from +1 to −1 were calculated, in a supercell of 54 atoms whose images lie 10.7 Å apart. There, at one mean-value k-point, away from Γ, VASP relaxed nine defect structures with PBEsol, and then, with r²SCAN, the best at each charge that the defect held. A relaxation stops, often at its first step in the second functional, once it is predicted to gain under 4 meV more in the first or 8 meV in the second, and that gain is counted. One that runs out of steps may have up to 50 meV left. The size correction (after Kumagai and Oba) uses a static permittivity of 16.2 to 16.4 by axis.", "The remaining notes are on the crystal's structure and ground state.", "The gap in r²SCAN is typically 20 to 30% too narrow, by our tests."], "caution": "Some of these results are doubtful; see the notes after them.", "structure": {"cell": {"a": 3.561, "c": 8.746}, "sites": [["Sr", "2d", "1/3", "2/3", 0.327], ["Ca", "1a", 0, 0, 0], ["O", "1b", 0, 0, 0.5], ["O", "2d", "1/3", "2/3", 0.8459]], "relaxed_in": "r²SCAN", "starting_structure": "a calculated one from the Open Quantum Materials Database"}, "values": {"stable_charges": null, "transition_levels": null}, "ground_state": {"method": "r²SCAN", "program": "our DFT code", "energy_above_hull_meV_per_atom": 25, "magnetic_order": "none"}, "notes_on_the_results": {"notes": ["VASP then ran DD-RSH-CAM on two of the defect's structures and on the perfect cell, with the atoms held. Those are the states that were stable in r²SCAN or might become so, with any other spin that lay lowest in PBEsol but that neither of the two could hold, and the hybrid hasn't tested any other charge. The valence-band top is the perfect cell's highest level, moved by r²SCAN's step from its k-point to the true top, and the gap of 6.5 eV is DD-RSH-CAM's by our DFT code. DD-RSH-CAM's share of exact exchange falls from 100% at short range to 28% at long range, which is the inverse of the crystal's electronic permittivity, and is half way between at 0.3 Å.", "Its levels in DD-RSH-CAM aren't settled, since at a charge of 0 a carrier has a wide orbital, which in so small a cell gains up to 0.5 eV too much by exchange with itself.", "Counting from the valence-band top, the study from r²SCAN's energies, in HSE06's gap of 4.9 eV, has (+1/0) shallow, about 0.027 eV from the conduction-band bottom by a hydrogen-like model.", "These further numbers aren't settled. By DD-RSH-CAM's own states, at +1 and 0, (+1/0) lies 0.48 eV below the conduction-band bottom. The energy of so spread an electron depends on the cell. At its one k-point, the perfect crystal's lowest empty level lies 0.38 eV above the conduction-band bottom, and the electron gains up to 0.53 eV by exchange with itself."]}, "run_times": {"this_property": ["Our DFT code, r²SCAN DFPT permittivity and Born charges with their ground state (6 atoms, 144 k-points, further k-points of its own for the field's response): 14 s on 4 vCPUs (AMD EPYC).", "Our DFT code, RPA@r²SCAN dielectric matrix at one q-point with its ground state (6 atoms, 9 k-points, 862 empty bands, 150 eV screening cutoff): 11 s on 4 vCPUs (Intel Xeon).", "Our DFT code, DD-RSH-CAM single point (6 atoms, 81 k-points): 13 s on 16 vCPUs (AMD EPYC).", "Our DFT code, DD-RSH-CAM's screened stand-in single point with band energies (6 atoms, 81 k-points, bands at 1 k-point): 17 s on 16 vCPUs (AMD EPYC).", "Our DFT code, r²SCAN single point (6 atoms, 144 k-points): 5 s on 4 vCPUs (AMD EPYC).", "Our DFT code, HSE06 single point with band energies (6 atoms, 81 k-points, bands at 1 k-point): 13 s on 16 vCPUs (AMD EPYC).", "Our DFT code, r²SCAN single point with band energies (6 atoms, 243 k-points, bands at 4 k-points): 5 s on 4 vCPUs (AMD EPYC).", "Our DFT code, r²SCAN DFPT Γ-point phonons, permittivity and Born charges with their ground state (6 atoms, 144 k-points, further k-points of its own for the field's response): 26 s on 4 vCPUs (AMD EPYC).", "pydefect, finite-size charge corrections, 10 runs: 1 to 3 s each on 4 vCPUs, summing to 20 s.", "Its runs, timed or not, include those on the perfect crystal, and the semilocal search for the defect's structures."]}}